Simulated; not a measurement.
{"formula": "BaLaBr5", "space_group": "C2/c", "property": "orbital make-up of the electronic states", "method": {"name": "r²SCAN+rVV10, with Löwdin's projections of the states", "program": "our DFT code", "known_error": "In our tests on 61 crystals, our DFT code and VASP agreed within 0.05 eV on a centre and 1 point on a share nine times in ten, but another choice of orbitals often changes a share by 10 to 60% of itself, and typically moves a centre by 0.1 eV, or by 0.3 for an early metal's d and 0.7 for a metal's p."}, "notes": ["Our DFT code projects the states on free atoms' orbitals, made orthogonal by Löwdin's method, and our own script averages over energy, so counts and shares are approximate.", "A shell's centre is the mean energy of the middle 80% of its filled states, over all its element's atoms, and its marks are the means around their 10% and 90% points. Its count includes its share of the bonds, so a formally empty shell has one too.", "Energies are from the valence-band top, and states are counted down to −12 eV, or −17 for Ba 5p, La 5d and Br 4p. A shell may have gaps between its marks, so its centre is a mean and needn't be a level. Weight in a distant band can pull a mark far out, and the centre too.", "The shares of the highest filled and the lowest empty state are means over any states that are degenerate with them. Those within 0.3 eV can differ, since a flatter band nearby can outweigh that state.", "The rest of the states lies in shells that aren't named, such as most elements' outer s, or in no orbital, as between the atoms. Most metals' empty p shells aren't projected on, so their neighbours' counts and shares take in part of that weight.", "The empty d shell of Ba is projected on for the shares, and not for the counts.", "The d shells of Ba and La are wide enough to take in part of the neighbours' states, so their weight in the filled states can be too high.", "The f shell of La is empty in the free atom, so its count is mixed in from other states, and its weight in the filled states depends much on the projection.", "r²SCAN puts the empty f levels of La too low, so their share of the lowest empty states can be too high.", "These states are calculated without spin–orbit coupling, which would split Ba 5p and Br 4p.", "The remaining notes are on the crystal's structure and ground state.", "The gap of a halide in r²SCAN+rVV10 is typically 25 to 35% too narrow, by our tests."], "values": {"filled_shells": {"Ba 5p": {"electrons_per_atom": 6.0, "centre_eV": -11.92, "lower_mark_eV": -12.2, "upper_mark_eV": -11.8}, "La 5d": {"electrons_per_atom": 1.6, "centre_eV": null, "lower_mark_eV": null, "upper_mark_eV": -1.2}, "La 4f": {"electrons_per_atom": 0.2, "centre_eV": -1.37, "lower_mark_eV": -2.4, "upper_mark_eV": -0.5}, "Br 4p": {"electrons_per_atom": 5.5, "centre_eV": -1.71, "lower_mark_eV": -2.9, "upper_mark_eV": -0.6}}, "shares_within_0.3_eV_of_the_valence_band_top_percent": {"Br 4p": 97, "La 4f": 1, "Ba 5d": 1, "La 5d": 1, "the rest": 1}, "shares_within_0.3_eV_of_the_conduction_band_bottom_percent": {"La 4f": 95, "La 5d": 3, "Br 4p": 1, "Ba 5d": 1, "the rest": 1}, "shares_of_the_highest_filled_state_percent": {"Br 4p": 98, "La 4f": 1, "the rest": 1}, "shares_of_the_lowest_empty_state_percent": {"La 4f": 74, "La 5d": 18, "Ba 5d": 3, "Br 4p": 1, "the rest": 3}}, "structure": {"cell": {"a": 5.898, "b": 20.629, "c": 7.306, "beta": 93.13}, "sites": [["Ba", "4e", 0, 0.174, 0.25], ["La", "4e", 0, 0.4209, 0.25], ["Br", "4e", 0, 0.8683, 0.25], ["Br", "8f", 0.0053, 0.3066, 0.991], ["Br", "8f", 0.25, 0.4645, 0.6047]], "relaxed_in": "r²SCAN+rVV10", "starting_structure": "a calculated one from the Alexandria database"}, "ground_state": {"method": "r²SCAN+rVV10", "program": "our DFT code", "energy_above_hull_meV_per_atom": 13, "magnetic_order": "none"}, "notes_on_the_results": {"notes": ["Part of La 5d lies far down, among the s bands, which pull its lower mark down to −13.7 eV, and can pull its centre too, which comes out at −3.44 eV, so neither is given as a value.", "The highest energy at which Ba 5p holds most of the states is −11.73 eV, and the next band begins 8.35 eV above that."]}, "run_times": {"this_property": ["Our DFT code, r²SCAN+rVV10 single point with density of states, 2 runs (14 atoms, 100 k-points, 800-point k-mesh for the density of states): 69 s to 1.9 min each on 16 vCPUs (Intel Xeon).", "Of these, the runs added for the analysis of the shells (methods run: r²SCAN+rVV10) used 18 vCPU-minutes.", "Of these, the runs added for the analysis of the band edges (methods run: r²SCAN+rVV10) used 31 vCPU-minutes.", "A calculation may also rest on runs that weren't added for it."]}}